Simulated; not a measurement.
{"material": "amorphous Al₅₈Zr₄₂ oxide", "family": "optical oxide films and glasses", "design": {"base": "Zr", "second": "Al", "second_percent": 58, "third": null, "third_percent": 0, "fourth": null, "fourth_percent": 0}, "nominal_atomic_percent": {"Al": 21.4, "O": 63.1, "Zr": 15.5}, "method": "One cell of this glass, which learned potentials quenched from the melt and DFT then relaxed. One cell's values scatter about the glass's. Springs kept the hot anions from pairing. So fast a quench leaves more disorder than a real glass has, and the composition may really crystallise or unmix. VASP then calculated the cells in r²SCAN+rVV10 at one k-point, without spin. A cell counts as relaxed if no force is over 0.15 eV/Å. A learned potential proposes how the ions follow a strain or a field, and directions in which it slides are pinned. That can leave one cell's modulus a fifth too high. The moduli are Voigt's averages, an upper bound. Neighbours are counted within 1.32 times the cation's usual distance to its three nearest anions, and their means are over the cations. The mean bond length averages each kind of bond's median. The formation energy is from the elements' crystals and molecules, whose runs had their own cutoff and k-meshes, with no correction. The electrons' responses are plain r²SCAN's. The spectrum is of independent electrons on a finer mesh, with the empty bands raised by HSE06's shift. Tauc's line is fitted where α is 30,000 to 200,000 per cm, and no gap is given where it ends well below the cells' lowest transitions. The index is at 633 nm, from ε∞ in a finite field, with that spectrum's dispersion.", "check_against_measurements": {"summary": "Against measurements on dense films and bulk glasses of oxides and oxynitrides, this method's mean error, and its root-mean-square error in a change, were: density 1% low and 5% (45 cases); Young's modulus 18% low and 21% (29 cases); index 1% high and 3% (34 cases); dielectric constant κ 3% low and 37% (76 cases); Tauc gap 13% low and 23% (31 cases, and 1 with no value). Over amorphous materials of all sorts, they were 1% high and 2% for 50 bond lengths, and 1% high and 13% for 53 coordination numbers. No formation energy or thermal conductivity was compared.", "properties": {"density": {"bar": "met", "least_change_taken_as_resolved": "12%"}, "Young's modulus": {"bar": "missed, with an error in a change of 21% (23% among films), against a bar of 11% and 64% for predicting no change", "least_change_taken_as_resolved": "26%"}, "refractive index": {"bar": "missed, with an error in a change of 4.1% among films, against a bar of 3.5% and 19% for predicting no change", "least_change_taken_as_resolved": "7%"}, "dielectric constant κ": {"bar": "missed, with an error in a change of 37% (45% among films), against a bar of 15% and 90% for predicting no change", "least_change_taken_as_resolved": "57%"}, "Tauc gap": {"bar": "missed, with an error in a change of 23%, against a bar of 9% and 39% for predicting no change", "least_change_taken_as_resolved": "26%"}, "mean bond length": {"bar": "missed, with an error in a change of 2.7% among films, against a bar of 2% and 22% for predicting no change", "least_change_taken_as_resolved": "4%"}, "mean coordination number": {"bar": "missed, with an error in a change of 13% (15% among films), against a bar of 10% and 69% for predicting no change", "least_change_taken_as_resolved": "17%"}}}, "known_limit": "In the comparison with measurements, five of nine films with much La or Zr had a calculated κ of 1.6 to 1.8 times the measured one, though two of LaLuO₃ had a third too little. So a rise in κ that comes from adding either may not be real.", "atoms_in_the_cell": {"Al": 22, "O": 65, "Zr": 16}, "density_g_per_cm3": 4.344, "youngs_modulus_gpa": 158.278, "mean_coordination": 5.447, "mean_bond_length_angstrom": 1.969, "formation_energy_ev_per_atom": -3.429, "static_dielectric_constant": 13.853, "refractive_index": 1.929, "tauc_gap_ev": 5.582, "bulk_modulus_gpa": 131.045, "shear_modulus_gpa": 60.937, "electronic_dielectric_constant": 3.629, "hse06_gap_between_levels_at_gamma_ev": 5.576, "failures": [], "structure_from_the_learned_potential": {"cubic_cell_side_angstrom": 10.57, "positions_angstrom": {"Al": [[5.695, 7.097, 5.854], [6.905, 4.023, 6.495], [3.176, 10.426, 3.955], [5.845, 8.982, 0.697], [1.388, 8.056, 0.242], [1.945, 5.661, 8.968], [3.329, 3.672, 0.431], [2.857, 7.341, 4.459], [5.009, 4.871, 8.863], [7.522, 1.654, 5.194], [10.562, 6.364, 2.701], [8.08, 8.848, 9.59], [9.808, 6.635, 7.915], [8.099, 4.391, 9.578], [4.693, 1.49, 6.433], [0.098, 1.007, 6.292], [5.214, 9.253, 8.21], [2.858, 4.516, 3.303], [3.498, 6.813, 1.301], [8.825, 8.773, 1.768], [9.306, 6.299, 0.411], [10.557, 0.007, 10.276]], "O": [[7.957, 3.735, 7.891], [7.145, 10.406, 5.076], [0.914, 7.048, 8.361], [1.747, 8.027, 5.827], [10.448, 7.662, 1.027], [5.156, 7.472, 1.263], [0.803, 1.02, 0.923], [10.464, 1.032, 8.915], [2.805, 1.203, 9.643], [9.697, 5.707, 6.404], [9.172, 7.468, 3.084], [0.036, 2.647, 7.158], [9.744, 2.601, 2.308], [1.799, 3.909, 9.884], [6.222, 2.327, 6.173], [2.497, 1.071, 2.773], [8.194, 4.84, 0.869], [0.187, 2.026, 4.773], [4.42, 0.768, 4.866], [2.658, 8.729, 1.308], [8.833, 8.071, 8.188], [4.186, 3.594, 4.0], [9.852, 5.074, 3.824], [1.426, 10.212, 4.358], [9.811, 9.929, 2.952], [9.342, 5.702, 9.323], [6.193, 3.558, 1.875], [6.905, 5.807, 6.076], [3.366, 2.601, 6.857], [7.013, 2.107, 9.735], [6.478, 5.254, 9.709], [1.596, 4.55, 7.398], [3.272, 6.217, 2.979], [9.076, 9.803, 0.229], [1.175, 7.27, 3.597], [3.542, 8.788, 8.129], [4.267, 5.162, 0.783], [6.1, 8.498, 6.875], [0.021, 5.286, 1.297], [1.167, 9.398, 9.727], [9.442, 3.149, 9.949], [5.3, 4.412, 7.196], [5.091, 0.482, 7.866], [3.868, 8.796, 4.191], [2.17, 3.728, 1.879], [7.181, 5.487, 3.12], [10.286, 9.803, 6.366], [4.055, 6.464, 5.572], [4.819, 10.31, 0.045], [1.716, 0.537, 7.084], [6.438, 7.657, 4.347], [7.995, 7.519, 0.505], [4.626, 0.0, 2.53], [8.141, 3.541, 5.067], [3.589, 5.753, 8.337], [2.26, 6.567, 10.563], [4.315, 3.376, 9.461], [7.01, 1.845, 3.48], [6.296, 8.719, 9.562], [7.936, 10.397, 8.497], [7.025, 9.364, 2.028], [8.74, 1.14, 6.421], [1.902, 4.618, 4.813], [4.171, 2.132, 1.028], [8.903, 8.021, 5.499]], "Zr": [[0.06, 8.694, 4.555], [1.84, 2.294, 8.232], [5.167, 1.551, 9.669], [8.28, 6.288, 4.665], [0.099, 4.107, 5.663], [8.015, 3.615, 2.875], [6.263, 5.612, 1.232], [5.019, 2.15, 2.928], [3.405, 4.685, 6.427], [8.646, 1.818, 8.468], [0.433, 0.998, 3.042], [2.988, 0.221, 0.916], [1.736, 9.029, 7.588], [8.182, 9.535, 6.681], [5.913, 9.472, 3.782], [0.273, 3.393, 0.763]]}}, "structure_relaxed_by_dft": {"cubic_cell_side_angstrom": 10.574, "positions_angstrom": {"Al": [[5.689, 7.099, 5.856], [6.913, 4.027, 6.493], [3.171, 10.437, 3.973], [5.847, 8.991, 0.696], [1.385, 8.051, 0.242], [1.943, 5.66, 8.963], [3.337, 3.677, 0.432], [2.853, 7.343, 4.459], [5.021, 4.867, 8.855], [7.528, 1.648, 5.193], [10.562, 6.365, 2.706], [8.083, 8.852, 9.59], [9.802, 6.632, 7.917], [8.1, 4.381, 9.583], [4.702, 1.495, 6.44], [0.108, 1.007, 6.28], [5.212, 9.264, 8.208], [2.861, 4.519, 3.307], [3.5, 6.825, 1.302], [8.83, 8.777, 1.767], [9.305, 6.3, 0.413], [10.562, 0.005, 10.283]], "O": [[7.963, 3.735, 7.89], [7.136, 10.409, 5.08], [0.909, 7.043, 8.354], [1.745, 8.032, 5.825], [10.447, 7.662, 1.03], [5.16, 7.482, 1.269], [0.805, 1.008, 0.932], [10.485, 1.04, 8.928], [2.808, 1.209, 9.667], [9.687, 5.705, 6.411], [9.163, 7.461, 3.073], [0.035, 2.638, 7.159], [9.758, 2.608, 2.306], [1.811, 3.912, 9.89], [6.231, 2.326, 6.175], [2.505, 1.079, 2.787], [8.2, 4.832, 0.873], [0.187, 2.036, 4.772], [4.414, 0.775, 4.875], [2.664, 8.727, 1.3], [8.833, 8.072, 8.185], [4.19, 3.601, 4.009], [9.856, 5.077, 3.829], [1.419, 10.23, 4.365], [9.819, 9.927, 2.951], [9.338, 5.703, 9.33], [6.19, 3.559, 1.874], [6.902, 5.813, 6.075], [3.377, 2.598, 6.874], [7.028, 2.128, 9.737], [6.48, 5.247, 9.716], [1.589, 4.548, 7.399], [3.269, 6.221, 2.981], [9.081, 9.804, 0.228], [1.17, 7.275, 3.6], [3.534, 8.807, 8.135], [4.266, 5.168, 0.796], [6.093, 8.504, 6.873], [0.015, 5.289, 1.303], [1.149, 9.387, 9.726], [9.458, 3.154, 9.941], [5.305, 4.412, 7.186], [5.1, 0.488, 7.872], [3.858, 8.804, 4.191], [2.174, 3.722, 1.881], [7.178, 5.481, 3.124], [10.304, 9.806, 6.382], [4.05, 6.466, 5.571], [4.829, 10.324, 0.052], [1.722, 0.537, 7.083], [6.432, 7.655, 4.347], [7.996, 7.524, 0.498], [4.629, 0.001, 2.529], [8.148, 3.546, 5.073], [3.591, 5.735, 8.337], [2.263, 6.568, 10.558], [4.329, 3.379, 9.471], [7.015, 1.848, 3.483], [6.297, 8.733, 9.561], [7.954, 10.402, 8.501], [7.03, 9.369, 2.026], [8.752, 1.13, 6.411], [1.905, 4.625, 4.815], [4.175, 2.136, 1.035], [8.908, 8.032, 5.495]], "Zr": [[0.065, 8.697, 4.56], [1.842, 2.283, 8.24], [5.18, 1.557, 9.686], [8.279, 6.288, 4.665], [0.098, 4.11, 5.673], [8.018, 3.612, 2.869], [6.265, 5.614, 1.234], [5.02, 2.154, 2.935], [3.405, 4.681, 6.427], [8.666, 1.824, 8.467], [0.432, 1.003, 3.042], [2.998, 0.221, 0.93], [1.719, 9.034, 7.59], [8.189, 9.541, 6.678], [5.914, 9.468, 3.778], [0.279, 3.396, 0.761]]}}, "run_times": ["melt and quench on the learned potential PET-MAD-S 1.6 (with VASP's single points, to correct its pressure), 6 runs (100 to 103 atoms): 4,070 to 10,480 s each on 4 vCPUs (AMD EPYC, Intel Xeon).", "r²SCAN+rVV10 relaxation in VASP, 6 runs (100 to 103 atoms): 272 to 569 s each on 16 vCPUs (AMD EPYC).", "r²SCAN response to a field in VASP, 4 runs (103 atoms): 1,199 to 1,817 s each on 16 vCPUs (AMD EPYC).", "r²SCAN+rVV10 force constants in VASP, 4 runs (103 atoms): 474 to 586 s each on 16 vCPUs (AMD EPYC, Intel Xeon).", "r²SCAN+rVV10 elastic constants in VASP, 5 runs (100 to 103 atoms): 753 to 1,162 s each on 16 vCPUs (AMD EPYC, Intel Xeon).", "HSE06 levels in VASP, 4 runs (103 atoms): 171 to 226 s each on 16 vCPUs (AMD EPYC, Intel Xeon).", "r²SCAN optical spectrum in VASP, 4 runs (103 atoms): 536 to 667 s each on 16 vCPUs (AMD EPYC).", "r²SCAN+rVV10 elastic constants in VASP, with no result: 850 s on 16 vCPUs (AMD EPYC)."]}